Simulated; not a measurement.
{"property": "binding energies and charge levels of a defect pair", "host": "wurtzite AlN", "formula": "AlN", "space_group": "P6_3mc", "defect": "Hf on a site of Al next to Li on a site of Al", "symbol": "Hf_Al–Li_Al", "method": "The defects' values and the gaps are calculated by DFT, and not measured. The main ones are the hybrid HSE06's, with PBE0's and r²SCAN's beside them where those were obtained. The program is the DFT code, a plane-wave PAW code, at 420 eV, with one mean-value k-point in each supercell. In every functional the cell is held at r²SCAN's lattice, and the host's sites and the distances between them are r²SCAN's. At each charge r²SCAN relaxed many starts in the small cell (sites, bonds made or broken, spins and random moves), and the best of those in the main cell. HSE06 then relaxed the best few at the charges that might be stable, with further starts where a carrier might settle on one atom. PBE0, whose gap is wider, relaxed HSE06's lowest states again. Charged cells have Kumagai and Oba's correction (Phys. Rev. B 89, 195205), by our own code, with the static permittivity. Band edges are the perfect crystal's in the same functional, a hybrid's from a coarse mesh plus r²SCAN's change to a fine one, and they aren't shifted to the measured gap. As a check of the size, r²SCAN's lowest structures were relaxed again in the large cell. There is no spin–orbit coupling, dispersion term or vibrational energy. Each run's spin is collinear and fixed. Open shells with no net spin were tried only on dangling bonds in a covalent crystal, or where some moments had turned over by themselves. Holes on separate anions were mostly tried only with parallel spins, so their net spin is undecided.", "known_error": "Against 60 measured levels of pairs, most of them in Si and none a deep one in an oxide, this method's HSE06 missed by 0.09 eV on average and by at most 0.42, so close levels or spins may be in the wrong order, and 14 of the 60 came out metastable or at or beyond a band's edge. Against 18 measured binding energies HSE06 missed by 0.21 eV on average and by at most 0.74, nearly always binding too strongly. Other functionals' values weren't checked against measurements. Levels in wide-gap oxides and nitrides are probably less sure, since they move with the share of exact exchange. The large cell moved about 95% of r²SCAN's levels and bindings by 0.09 eV or less, though it tends to move a layered host's further. Searching 61 defects again, with three times the random moves, found a lower state in HSE06 for 5 of them, by 0.2 to 0.5 eV, and at 7 of 183 stable charges.", "definitions": "The two parts are nearest neighbours of their kinds of site, and an interstitial lies beside its partner or on an atom beside it. A binding energy is the separate parts' energy less the pair's, so it's positive where they attract. At a fixed charge the parts share it in the cheapest way that their counted states allow, which may leave a hole (h⁺) or an electron (e⁻) to the crystal. At a given Fermi level each has its own stable charge, and electrons come and go at that level. A neutral defect is the lowest of its neutral state and its charged ones with their carriers given to the crystal, at the band's edge or self-trapped. Each charge has the lowest sites, shape and spin that were found for it, so a level may join states on unlike sites. Levels are thermodynamic. Stable charges, structures and unlabelled values are HSE06's. A level at or just beyond an edge is of a localised state, and may lie inside the real gap, above all where HSE06's is too narrow. Another functional's values are for the same charges, from its own valence band, and may lie outside its own gap. They're left out where no such state was obtained in it, or its lowest isn't counted. A state isn't counted if a carrier has over 30% of its weight spread on the far half of the atoms, so shallow, hydrogen-like levels are missing, and such a donor or acceptor shows as charged across the gap. Nor is one in which the host breaks down at an extreme charge, by joining its anions with more holes than the parts bring or by further atoms leaving their sites, though most that have a milder charge's shape do count, as do most pairs with v_O at +2. Such states weren't searched in full. A state's energy is its cell's less the perfect cell's, with its electrons exchanged at the valence band's top and no reservoir for its atoms. Its nearest atoms are in Å from its middle. An atom's moment is the spin in its share of the cell, which can be a neighbour's dangling bond's. A small v is a vacancy.", "notes_with_values_in_HSE06_unless_they_name_another_method": ["Some of these results are doubtful; see the notes after them."], "band_gap_eV": {"HSE06": 5.6, "PBE0": 6.32, "r2SCAN": 4.88}, "binding_energies": {"at_fixed_charge": [{"reaction": "Hf_Al(+1) + Li_Al(0) → Hf_Al–Li_Al(+1)", "binding_eV": {"HSE06": 0.43, "PBE0": 0.44, "r2SCAN": 0.39, "r2SCAN_in_the_large_cell": 0.39}}, {"reaction": "Hf_Al(+1) + Li_Al(-1) → Hf_Al–Li_Al(0)", "binding_eV": {"HSE06": 0.84, "PBE0": 0.84, "r2SCAN": 0.8, "r2SCAN_in_the_large_cell": 0.79}}, {"reaction": "Hf_Al(+1) + Li_Al(-2) → Hf_Al–Li_Al(-1)", "binding_eV": {"HSE06": 1.37, "PBE0": 1.37, "r2SCAN": 1.36, "r2SCAN_in_the_large_cell": 1.36}}], "by_fermi_level_in_HSE06": [{"fermi_level": "the valence band's top", "reaction": "Hf_Al(+1) + Li_Al(+1) + e⁻ → Hf_Al–Li_Al(+1)", "doubt": "Undecided, since in HSE06 it would move by -0.5 eV with the rearranged states that aren't counted.", "binding_eV": {"HSE06": -0.05}}, {"fermi_level": "mid-gap", "reaction": "Hf_Al(+1) + Li_Al(-2) → Hf_Al–Li_Al(-1)", "binding_eV": {"HSE06": 1.37}}, {"fermi_level": "the conduction band's bottom", "reaction": "Hf_Al(-1) + Li_Al(-2) → Hf_Al–Li_Al(-1) + 2 e⁻", "binding_eV": {"HSE06": 0.56}}], "between_neutral_defects_in_HSE06": {"binding_eV": {"HSE06": 4.68}, "with_their_carriers_in_the_crystal": []}, "further_apart_in_r2SCAN": {"charge": -1, "about": "Some pairings beyond nearest neighbours, on the nearest pair's kinds of site, each relaxed once at its spin, with no search. A negative energy means that it's bound more strongly.", "pairings": [{"sites_apart_Å": 4.37, "energy_above_the_nearest_pair_eV": {"r2SCAN": 0.51}}, {"sites_apart_Å": 4.37, "energy_above_the_nearest_pair_eV": {"r2SCAN": 0.52}}]}}, "stable_charges_in_HSE06": [1, 0, -1], "charge_transition_levels": [{"transition": "(+1/0)", "above_valence_band_eV": {"HSE06": 0.69, "PBE0": 1.06, "r2SCAN": 0.22, "r2SCAN_in_the_large_cell": 0.23}, "below_conduction_band_in_HSE06_eV": 4.91}, {"transition": "(0/-1)", "above_valence_band_eV": {"HSE06": 1.28, "PBE0": 1.65, "r2SCAN": 0.79, "r2SCAN_in_the_large_cell": 0.79}, "below_conduction_band_in_HSE06_eV": 4.32}], "levels_at_or_just_beyond_an_edge_in_HSE06": [{"transition": "(-1/-2)", "above_valence_band_eV": {"HSE06": 5.85, "r2SCAN": 5.25}, "below_conduction_band_in_HSE06_eV": -0.26}], "parts_alone": {"Hf_Al": {"stable_charges_in_HSE06": [1, 0, -1], "charge_transition_levels": [{"transition": "(+1/0)", "above_valence_band_eV": {"HSE06": 4.94, "PBE0": 5.32, "r2SCAN": 4.33, "r2SCAN_in_the_large_cell": 4.34}, "below_conduction_band_in_HSE06_eV": 0.66}, {"transition": "(0/-1)", "above_valence_band_eV": {"HSE06": 5.45, "PBE0": 5.83, "r2SCAN": 4.87, "r2SCAN_in_the_large_cell": 4.87}, "below_conduction_band_in_HSE06_eV": 0.15}]}, "Li_Al": {"stable_charges_in_HSE06": [1, 0, -1, -2], "charge_transition_levels": [{"transition": "(+1/0)", "above_valence_band_eV": {"HSE06": 0.48, "PBE0": 0.85, "r2SCAN": 0.08, "r2SCAN_in_the_large_cell": 0.07}, "below_conduction_band_in_HSE06_eV": 5.12}, {"transition": "(0/-1)", "above_valence_band_eV": {"HSE06": 1.1, "PBE0": 1.47, "r2SCAN": 0.63, "r2SCAN_in_the_large_cell": 0.63}, "below_conduction_band_in_HSE06_eV": 4.5}, {"transition": "(-1/-2)", "above_valence_band_eV": {"HSE06": 1.81, "PBE0": 2.18, "r2SCAN": 1.35, "r2SCAN_in_the_large_cell": 1.36}, "below_conduction_band_in_HSE06_eV": 3.79}]}}, "states": [{"method": "HSE06", "charge": 3, "stable_for_fermi_levels_eV": null, "net_spin_μB": 0, "structure": "One Li lies on a 4-fold site of Al, with 4 N at 1.89 to 2.29 Å. One Hf lies on a 4-fold site of Al, with 4 N at 2.01 to 2.04 Å. Those two atoms are 2.97 Å apart.", "energy_eV": {"HSE06": -14844.296}, "of_which_Kumagai_Oba_correction_eV": 1.886}, {"method": "HSE06", "charge": 2, "stable_for_fermi_levels_eV": null, "net_spin_μB": 3, "structure": "One Li lies on a 4-fold site of Al, with 4 N at 1.95 to 2.13 Å. One Hf lies on a 4-fold site of Al, with 4 N at 2.00 to 2.04 Å. Those two atoms are 3.11 Å apart. Its largest moments, in μB, are 0.75 on N, 0.75 on N, 0.72 on N and 0.16 on Li.", "energy_eV": {"HSE06": -14846.522}, "of_which_Kumagai_Oba_correction_eV": 1.043}, {"method": "HSE06", "charge": 1, "stable_for_fermi_levels_eV": [0.0, 0.69], "net_spin_μB": 2, "structure": "One Li lies on a 4-fold site of Al, with 4 N at 1.93 to 2.14 Å. One Hf lies on a 4-fold site of Al, with 5 N at 1.99 to 2.82 Å. Those two atoms are 2.94 Å apart. Its largest moments, in μB, are 0.76 on N and 0.76 on N.", "energy_eV": {"HSE06": -14846.631}, "of_which_Kumagai_Oba_correction_eV": 0.335, "nearest_atoms": ["Li -0.75 0.43 -1.19", "Hf 0.75 -0.43 1.19", "N 0.88 -0.51 -1.62", "N -0.94 0.54 0.78", "N 2.47 0.53 0.73", "N 0.77 -2.41 0.73", "N 0.78 -0.45 3.28", "N -2.54 -0.57 -1.78", "N -0.78 2.49 -1.78"], "next_state_found": {"method": "HSE06", "higher_by_eV": {"HSE06": 0.11}, "net_spin_μB": 2, "structure": "One Li lies on a 4-fold site of Al, with 4 N at 1.91 to 2.23 Å. One Hf lies on a 4-fold site of Al, with 4 N at 1.99 to 2.04 Å. Those two atoms are 3.03 Å apart. Its largest moments, in μB, are 0.76 on N and 0.73 on N."}}, {"method": "HSE06", "charge": 0, "stable_for_fermi_levels_eV": [0.69, 1.28], "net_spin_μB": 1, "structure": "One Li lies on a 4-fold site of Al, with 4 N at 1.91 to 2.26 Å. One Hf lies on a 4-fold site of Al, with 5 N at 1.97 to 2.81 Å. Those two atoms are 2.93 Å apart. Its largest moments, in μB, are 0.77 on N.", "energy_eV": {"HSE06": -14845.942}, "of_which_Kumagai_Oba_correction_eV": 0, "nearest_atoms": ["Li -0.73 0.51 -1.17", "Hf 0.73 -0.51 1.17", "N -0.81 2.32 -1.77", "N -0.95 0.46 0.82", "N 0.86 -0.58 -1.64", "N 2.45 0.48 0.71", "N 0.74 -2.49 0.71", "N 0.76 -0.51 3.26", "N -2.57 -0.63 -1.81"], "next_state_found": {"method": "HSE06", "higher_by_eV": {"HSE06": 0.03}, "net_spin_μB": 1, "structure": "One Li lies on a 4-fold site of Al, with 4 N at 1.94 to 2.28 Å. One Hf lies on a 4-fold site of Al, with 4 N at 1.98 to 2.04 Å. Those two atoms are 2.99 Å apart. Its largest moments, in μB, are 0.74 on N."}}, {"method": "HSE06", "charge": -1, "stable_for_fermi_levels_eV": [1.28, 5.6], "net_spin_μB": 0, "structure": "One Hf lies on a 4-fold site of Al, with 5 N at 1.95 to 2.76 Å. One Li lies on a 4-fold site of Al, with 4 N at 1.97 to 2.08 Å. Those two atoms are 2.98 Å apart.", "energy_eV": {"HSE06": -14844.663}, "of_which_Kumagai_Oba_correction_eV": 0.059, "nearest_atoms": ["Hf -0.80 -0.47 1.17", "Li 0.80 0.47 -1.17", "N 0.87 0.51 0.91", "N 2.40 -0.55 -1.73", "N 0.74 2.36 -1.73", "N -2.53 0.53 0.74", "N -0.81 -2.46 0.73", "N -0.94 -0.54 -1.59", "N -0.83 -0.48 3.28"], "next_state_found": {"method": "HSE06", "higher_by_eV": {"HSE06": 0.1}, "net_spin_μB": 0, "structure": "One Hf lies on a 4-fold site of Al, with 4 N at 1.96 to 2.04 Å. One Li lies on a 4-fold site of Al, with 4 N at 2.01 to 2.08 Å. Those two atoms are 3.14 Å apart."}}, {"method": "HSE06", "charge": -2, "stable_for_fermi_levels_eV": null, "net_spin_μB": 1, "structure": "One Li lies on a 4-fold site of Al, with 4 N at 1.99 to 2.08 Å. One Hf lies on a 4-fold site of Al, with 5 N at 2.02 to 2.81 Å. Those two atoms are 3.02 Å apart. Its largest moments, in μB, are 0.30 on Hf.", "energy_eV": {"HSE06": -14838.808}, "of_which_Kumagai_Oba_correction_eV": 0.48}, {"method": "HSE06", "charge": -3, "stable_for_fermi_levels_eV": null, "net_spin_μB": 0, "structure": "One Li lies on a 4-fold site of Al, with 4 N at 2.00 to 2.09 Å. One Hf lies on a 4-fold site of Al, with 5 N at 2.05 to 2.85 Å. Those two atoms are 3.04 Å apart.", "energy_eV": {"HSE06": -14832.421}, "of_which_Kumagai_Oba_correction_eV": 1.248}], "search": {"charges_tried": [-3, -2, -1, 0, 1, 2, 3], "r2SCAN_relaxations_in_the_small_cell": 373, "r2SCAN_relaxations_in_the_main_cell": 51, "HSE06_relaxations": 26}, "host_crystal": {"lattice": "relaxed in r²SCAN", "primitive_cell_Å": ["3.1066 0.0000 0.0000", "-1.5533 2.6904 0.0000", "0.0000 0.0000 4.9785"], "atoms_Å": ["Al 0.0000 1.7936 0.0010", "Al 1.5533 0.8968 2.4902", "N 0.0000 1.7936 1.9008", "N 1.5533 0.8968 4.3900"], "static_permittivity_in_r2SCAN_xx_yy_zz": [7.7, 7.7, 9.1], "supercells": {"small": {"atoms": 72, "nearest_image_Å": 9.6}, "main": {"atoms": 160, "nearest_image_Å": 12.4, "matrix": [[-4, 0, 0], [1, -2, 2], [2, 5, 0]], "k_point": [0.188, 0.145, 0.25]}, "large": {"atoms": 320, "nearest_image_Å": 15.9}}}, "notes_on_the_results": {"notes_with_values_in_HSE06_unless_they_name_another_method": ["Hf_Al(-1) has another spin within 0.1 eV, so its spin is undecided.", "Li_Al(+1) has another spin within 0.1 eV, so its spin is undecided.", "Li_Al(+3) has a state in which atoms of the host have joined or left their sites to take the further holes, which isn't counted. It would lie under the less positive charges for a Fermi level below 0.23 eV.", "Li_Al(+4) has a state in which atoms of the host have joined or left their sites to take the further holes, which isn't counted. It would lie under the less positive charges for a Fermi level below 0.09 eV."]}, "run_times": ["search of many r²SCAN relaxations, four at a time, in the small cell, 11 runs (72 atoms): 419 to 1,122 s each on 16 vCPUs (AMD EPYC).", "r²SCAN relaxation, in the main cell, 55 runs: 26 to 219 s each on 8 vCPUs (AMD EPYC, Intel Xeon).", "HSE06 band edges, in the primitive cell (4 atoms): 8 s on 32 vCPUs (AMD EPYC).", "r²SCAN band edges, in the primitive cell, 2 runs (4 atoms): 6 to 10 s each on 32 vCPUs (AMD EPYC).", "HSE06 relaxation, in the main cell, 27 runs: 5 to 15 s each on one H100.", "r²SCAN relaxation, in the large cell: 29 s on 32 vCPUs (AMD EPYC).", "r²SCAN relaxation, in the large cell, 4 runs: 5 to 8 s each on one H100.", "PBE0 relaxation, in the main cell, 5 runs: 4 to 7 s each on one H100.", "PBE0 band edges, in the primitive cell (4 atoms): 9 s on 32 vCPUs (AMD EPYC)."]}